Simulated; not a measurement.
{"formula": "Rb3HIBr", "space_group": "C2/m", "property": "spin–orbit splittings at the band edges", "method": {"name": "r²SCAN with spin–orbit coupling", "program": "dft", "known_error": "In our tests on 11 semiconductors with no atom heavier than tellurium, r²SCAN's split-off energies were typically 5% under the measured ones (in Carrier and Wei, arXiv:cond-mat/0403409), while its gaps are usually too narrow, and its spin splittings have had only one test against measurement (Sakano et al., arXiv:1205.3005)."}, "notes": ["The bands, and so the gap, were made self-consistent with spin–orbit coupling, with no atom moved.", "The crystal has an inversion, which with time reversal keeps every level twofold, so no band's spins are split.", "Coordinates of k are in the reciprocal axes of the conventional cell.", "The remaining notes are on the crystal's structure and ground state.", "The gap in r²SCAN+rVV10 is typically 20 to 30% too narrow, by our tests."], "values": {"r²SCAN_gap_without_the_coupling_eV": 3.01, "r²SCAN_gap_with_the_coupling_eV": 3.01, "valence_top_at": "near k = (0.17, 0.5, 0)", "conduction_bottom_at": "near k = (0.33, 0, 0)", "valence_spin_splitting_meV": 0, "valence_spin_splitting_coefficient_α_eV_Å": 0, "conduction_spin_splitting_meV": 0, "conduction_spin_splitting_coefficient_α_eV_Å": 0}, "structure": {"cell": {"a": 18.903, "b": 5.531, "c": 9.243, "beta": 104.15}, "sites": [["Rb", "4i", 0.0013, 0, 0.2683], ["Rb", "4i", 0.3427, 0, 0.6587], ["Rb", "4i", 0.3499, 0, 0.1906], ["H", "4i", 0.4965, 0, 0.7279], ["I", "4i", 0.1518, 0, 0.075], ["Br", "4i", 0.1537, 0, 0.5758]], "relaxed_in": "r²SCAN+rVV10", "starting_structure": "a calculated one from the Alexandria database"}, "ground_state": {"method": "r²SCAN+rVV10", "program": "dft", "energy_above_hull_meV_per_atom": 51, "magnetic_order": "none"}, "notes_on_the_results": {"notes": ["Without the coupling, neither edge is a threefold level that lies clear of the other bands, so no split-off energy is given."]}, "run_times": {"this_property": ["r²SCAN single point, 2 runs (12 atoms): 12 s (25 k-points) and 16 s (96 k-points) on 4 vCPUs (Intel Xeon).", "r²SCAN single point with band energies, 2 runs (12 atoms, 25 k-points): 11 s (bands at 35 k-points) and 13 s (bands at 75 k-points) on 16 vCPUs (Intel Xeon).", "r²SCAN single point with band energies (12 atoms, 25 k-points, bands at 15 k-points): 17 s on 4 vCPUs (Intel Xeon).", "r²SCAN+SOC single point with band energies (12 atoms, 25 k-points, with a search for the band edges over many further k-points): 9 s on 16 vCPUs (AMD EPYC).", "Together these used 12 vCPU-minutes."]}}